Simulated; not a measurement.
{"material": "amorphous SiO₂/largely crystalline HfO₂ with an oxide layer of Ho, at 10.9×10¹⁴ cations/cm²", "family": "thinner and thicker dipole layers between amorphous silica and largely crystalline hafnia", "design": {"dopant": "Ho", "codopant": null, "share": 50, "cations": 12}, "added_cations_1e14_per_cm2": {"Ho": 10.88}, "method": "Learned potentials made this structure. NEP89 quenched the two films, and PET-MAD relaxed them, and then, with every mass set to 25 u, melted the middle of the stack at 5000 K, held it at 3200 K for 4.5 ps, cooled it to 1400 K in 9 ps and then to 100 K, and relaxed it. r²SCAN in our DFT code at 500 eV (PAW, Γ point, dipole correction) then relaxed it for up to 12 steps, towards 0.12 eV/Å. Atoms tagged 0 stayed where the potentials put them, and those tagged 2 moved as one body. The undoped stacks' and crystalline oxides' values were calculated beforehand in our DFT code, with the same PAW files. A threshold shift is the vacuum step of a blank, which is the same stack with a layer of HfO₂, less this stack's. The learned potential is poor for open 4f shells, so it melted Y in place of Ho, and only the DFT relaxation tells the two apart. There Ho is trivalent, with its 4f electrons held in the core, so their levels are left out of the gap. The blank's layer has as many cations as this one. What HSE06 adds to the blank is taken from a blank with eight. No cell was tested for whether bonds still join the silica to the hafnia.", "check_against_measurements": "At this dose the method failed its check. With La, Al and Y, mean shifts from the blank were 0.37 V off, where predicting no shift gives 0.29, though the three came out in the measured order. From the stack with no layer, which wasn't the check's zero, they were 0.20 V off. The measured values were interpolated or scaled from other doses, and the other elements and quantities are unchecked at this one. No measured shift was compared for Ho.", "limits": "There is no silicon channel, gate metal or fixed charge, and the layer was put at the interface by hand. The potentials have no explicit long-range electrostatics. PET-MAD's energies favour large dipoles more than r²SCAN's do, so it probably exaggerates differences between layers. The slab's free faces can set its gap. The melt's height is fixed by an assumed volume for each oxide, which the added thickness mostly repeats.", "note": "This is one small glass. Its step scatters from glass to glass by 0.6 to 1.2 V, depending on the layer, so only the mean of many is a prediction. A state's shares are as our DFT code divides it among the atoms, and another division would give other shares.", "caution": "Some of these results are doubtful; see the notes after them.", "zero_of_the_shifts": "The blank only adds HfO₂ to HfO₂, which should shift nothing, yet its vacuum step lies 0.41 ± 0.05 V from that of the stack with no layer, for an unknown cause. So the zero of these shifts is unsure by about that much, and those from the blank were mostly more negative than the measured ones.", "threshold_shift_of_all_cells_V": {"mean": -0.715, "standard_error": 0.075, "cells": 128, "mean_from_the_stack_with_no_layer": -0.305}, "r2SCAN": {"vacuum_step_hafnia_less_silica_eV": 0.301, "slab_gap_eV": 4.233, "highest_filled_state_shares": {"Si": 0.0, "O": 0.95, "Hf": 0.02, "Ho": 0.03}, "lowest_empty_state_shares": {"Si": 0.06, "O": 0.57, "Hf": 0.1, "Ho": 0.27}, "threshold_shift_V": -1.04, "largest_force_left_eV_per_angstrom": 0.099, "dopants": {"Ho": {"effective_coordination_number": 5.44, "oxygen_bond_angstrom": 2.264, "share_of_its_oxygens_on_Si": 0.57, "share_of_its_oxygens_on_Hf": 0.4}}, "Si_O_Si_bridges": 37, "oxygens_on_one_Si": 22, "O_O_bonds": 0}, "structure_from_the_learned_potentials": {"cell_angstrom": [10.5, 10.5, 31.0], "elements": "Si O O Si Si Si Si O O Si Si O Si O O O O O O Si O O Si O O O O Si O Si O Si O O O O O O Si O O O Si O Si O Si Si O Si O Si Si O O Si O O O O O O O Si O Si O O O O O O O O O O Hf O O O O O O Hf Hf O Hf Hf Hf Hf O Hf O O Hf Hf Hf O O O O O O Hf Hf O O O O O O O Hf O O Hf O O O O O Hf O Hf O O O O O O O Hf O Hf O Hf Hf O O O Hf O Hf Hf Ho O Ho O O O O O O Ho O Ho O O O O O O Ho O O O Ho Ho Ho Ho Ho O Ho Ho", "tags": "111001111100101010001101100110101000101010111000011100101001101101110101111211211211111112111211211121221121112122111221211122121221121121112211111111111111111111111111111111", "positions_angstrom": [[2.486, 9.377, 14.822], [4.135, 4.578, 10.399], [6.379, 4.73, 16.725], [3.596, 3.694, 6.4], [5.059, 10.08, 8.22], [3.268, 5.335, 11.51], [7.063, 4.961, 12.814], [8.091, 3.424, 10.544], [8.71, 4.656, 12.708], [2.356, 4.801, 14.218], [6.963, 6.134, 7.987], [6.933, 4.547, 8.278], [0.458, 9.803, 10.701], [4.485, 0.013, 5.01], [4.128, 9.02, 14.729], [4.47, 0.942, 7.524], [1.025, 8.323, 10.55], [0.477, 1.61, 7.667], [4.698, 9.013, 7.072], [1.615, 8.083, 6.859], [7.21, 6.092, 13.963], [6.599, 5.689, 11.45], [4.222, 6.594, 6.353], [0.075, 3.787, 11.087], [10.236, 5.762, 9.155], [10.227, 4.294, 7.009], [6.672, 10.283, 8.386], [5.189, 3.641, 16.953], [1.774, 8.686, 16.083], [5.058, 1.201, 6.007], [3.386, 5.783, 15.02], [3.952, 9.093, 5.608], [10.02, 10.412, 9.502], [4.401, 7.62, 5.072], [2.312, 8.982, 5.65], [0.42, 6.954, 6.786], [2.151, 3.318, 14.916], [8.428, 6.353, 7.285], [4.317, 3.298, 9.441], [5.656, 6.439, 7.095], [1.763, 0.308, 10.714], [4.059, 3.789, 7.948], [3.32, 0.654, 10.541], [3.335, 2.116, 9.906], [7.232, 3.246, 9.202], [4.502, 2.638, 5.556], [7.608, 0.792, 7.488], [0.862, 3.185, 7.484], [8.03, 2.126, 8.359], [7.199, 7.149, 10.963], [2.391, 0.536, 14.808], [0.719, 4.765, 9.981], [9.959, 5.845, 7.526], [2.048, 3.235, 6.384], [10.197, 9.835, 12.172], [10.395, 0.1, 7.921], [6.958, 7.07, 9.338], [1.39, 3.783, 8.911], [3.802, 5.15, 5.752], [4.214, 10.013, 9.659], [8.693, 7.401, 11.555], [8.996, 0.065, 7.058], [6.571, 8.687, 15.018], [5.481, 9.84, 15.308], [0.916, 9.347, 7.66], [9.167, 3.415, 11.741], [5.791, 2.674, 9.635], [3.749, 6.763, 11.992], [6.688, 1.162, 6.172], [1.768, 5.626, 10.871], [2.917, 7.122, 7.268], [3.158, 4.28, 12.8], [3.058, 7.958, 22.302], [1.346, 3.732, 21.451], [9.137, 7.462, 22.237], [6.774, 0.248, 25.99], [9.465, 7.652, 20.165], [6.275, 3.608, 13.207], [8.704, 6.025, 24.35], [10.492, 1.225, 16.203], [8.822, 3.477, 15.431], [9.968, 3.984, 23.609], [6.501, 9.554, 19.2], [4.071, 4.196, 19.556], [2.702, 7.107, 20.562], [2.454, 5.496, 19.21], [4.567, 8.847, 18.476], [7.634, 5.704, 18.279], [0.252, 2.39, 22.616], [5.301, 5.825, 24.86], [0.693, 6.718, 20.94], [5.647, 2.348, 22.866], [3.986, 2.807, 21.392], [3.614, 9.416, 24.818], [5.805, 10.01, 21.163], [10.336, 5.859, 22.913], [7.64, 7.603, 23.644], [5.81, 5.316, 19.36], [7.295, 1.549, 16.622], [1.408, 0.636, 18.958], [6.686, 4.826, 25.834], [3.955, 5.504, 21.267], [0.406, 7.526, 24.114], [5.534, 9.867, 24.8], [5.933, 6.457, 21.114], [6.612, 8.374, 22.014], [7.448, 2.691, 23.9], [9.225, 4.672, 21.156], [7.564, 6.959, 19.944], [6.233, 6.116, 23.081], [2.026, 2.488, 23.735], [2.662, 8.178, 18.849], [2.778, 0.56, 23.563], [6.099, 7.895, 24.97], [9.578, 1.913, 21.014], [6.47, 0.925, 18.355], [4.357, 0.238, 19.376], [6.419, 0.28, 23.183], [4.66, 4.112, 23.837], [10.007, 9.504, 21.156], [3.547, 6.556, 25.362], [2.932, 4.1, 22.772], [4.04, 0.204, 21.952], [8.004, 3.15, 20.577], [8.582, 9.282, 24.261], [9.926, 0.816, 23.705], [4.763, 7.932, 20.301], [8.938, 2.412, 25.94], [0.539, 6.161, 16.418], [1.874, 5.651, 23.328], [4.494, 1.302, 24.386], [10.121, 0.314, 19.671], [3.866, 4.471, 17.425], [8.216, 0.94, 24.821], [5.454, 2.756, 18.351], [10.226, 9.275, 23.152], [8.34, 4.067, 25.035], [9.711, 7.744, 14.354], [1.512, 0.868, 21.779], [4.714, 7.389, 17.179], [2.497, 7.684, 24.118], [1.492, 9.615, 23.866], [9.149, 2.432, 17.083], [2.892, 1.225, 20.334], [0.396, 4.601, 19.59], [6.495, 3.813, 21.628], [1.887, 2.091, 16.991], [3.965, 0.585, 12.026], [9.66, 6.273, 18.704], [6.608, 1.344, 20.703], [6.33, 8.34, 11.735], [9.742, 9.043, 18.671], [8.296, 3.835, 18.674], [3.908, 2.123, 13.834], [0.336, 3.28, 17.846], [10.482, 0.809, 13.892], [2.781, 2.733, 19.039], [8.05, 6.718, 16.598], [0.98, 5.502, 13.699], [9.225, 2.163, 12.719], [2.07, 8.809, 13.359], [8.524, 1.197, 18.765], [8.104, 8.789, 13.322], [8.552, 0.168, 14.313], [5.252, 10.213, 16.889], [5.592, 0.585, 14.279], [2.614, 6.447, 17.052], [7.35, 2.031, 14.442], [4.224, 8.783, 12.281], [5.85, 6.572, 15.544], [0.534, 7.422, 12.418], [4.875, 2.749, 15.662], [10.068, 8.017, 16.662], [9.49, 5.505, 14.883]]}, "structure_after_r2SCAN": {"cell_angstrom": [10.5, 10.5, 31.0], "elements": "Si O O Si Si Si Si O O Si Si O Si O O O O O O Si O O Si O O O O Si O Si O Si O O O O O O Si O O O Si O Si O Si Si O Si O Si Si O O Si O O O O O O O Si O Si O O O O O O O O O O Hf O O O O O O Hf Hf O Hf Hf Hf Hf O Hf O O Hf Hf Hf O O O O O O Hf Hf O O O O O O O Hf O O Hf O O O O O Hf O Hf O O O O O O O Hf O Hf O Hf Hf O O O Hf O Hf Hf Ho O Ho O O O O O O Ho O Ho O O O O O O Ho O O O Ho Ho Ho Ho Ho O Ho Ho", "tags": "111001111100101010001101100110101000101010111000011100101001101101110101111211211211111112111211211121221121112122111221211122121221121121112211111111111111111111111111111111", "positions_angstrom": [[2.27, 9.262, 14.654], [4.134, 4.538, 10.403], [6.103, 4.788, 16.46], [3.596, 3.694, 6.4], [5.059, 10.08, 8.22], [3.262, 5.28, 11.518], [7.013, 5.017, 12.666], [8.118, 3.463, 10.5], [8.678, 4.762, 12.618], [2.164, 4.721, 14.119], [6.963, 6.134, 7.987], [6.933, 4.547, 8.278], [0.396, 9.763, 10.646], [4.485, 0.013, 5.01], [3.922, 8.946, 14.582], [4.47, 0.942, 7.524], [0.919, 8.268, 10.496], [0.477, 1.61, 7.667], [4.698, 9.013, 7.072], [1.615, 8.083, 6.859], [7.069, 6.168, 13.803], [6.59, 5.707, 11.273], [4.222, 6.594, 6.353], [0.094, 3.839, 11.095], [10.239, 5.766, 9.15], [10.227, 4.294, 7.009], [6.672, 10.283, 8.386], [4.968, 3.643, 16.711], [1.581, 8.57, 15.918], [5.058, 1.201, 6.007], [3.212, 5.726, 14.879], [3.952, 9.093, 5.608], [9.94, 10.387, 9.47], [4.401, 7.62, 5.072], [2.312, 8.982, 5.65], [0.42, 6.954, 6.786], [1.952, 3.247, 14.837], [8.428, 6.353, 7.285], [4.318, 3.273, 9.435], [5.656, 6.439, 7.095], [1.701, 0.256, 10.509], [4.059, 3.789, 7.948], [3.251, 0.612, 10.466], [3.331, 2.087, 9.871], [7.231, 3.246, 9.194], [4.502, 2.638, 5.556], [7.608, 0.792, 7.488], [0.862, 3.185, 7.484], [8.03, 2.126, 8.359], [7.125, 7.207, 10.875], [2.13, 0.422, 14.634], [0.742, 4.788, 9.972], [9.959, 5.845, 7.526], [2.048, 3.235, 6.384], [10.173, 9.839, 12.116], [10.395, 0.1, 7.921], [6.928, 7.161, 9.254], [1.39, 3.783, 8.911], [3.802, 5.15, 5.752], [4.198, 9.981, 9.633], [8.602, 7.47, 11.492], [8.996, 0.065, 7.058], [6.322, 8.605, 14.859], [5.265, 9.783, 15.151], [0.916, 9.347, 7.66], [9.166, 3.483, 11.717], [5.797, 2.656, 9.627], [3.85, 6.635, 12.089], [6.688, 1.162, 6.172], [1.81, 5.661, 10.824], [2.917, 7.122, 7.268], [3.006, 4.172, 12.738], [2.814, 7.914, 22.066], [1.068, 3.736, 21.202], [8.866, 7.445, 22.003], [6.498, 0.231, 25.748], [9.171, 7.672, 19.949], [6.257, 3.659, 13.024], [8.427, 6.007, 24.108], [10.213, 1.201, 16.052], [8.541, 3.488, 15.297], [9.692, 3.967, 23.366], [6.285, 9.534, 19.027], [3.839, 4.139, 19.336], [2.458, 7.053, 20.335], [2.21, 5.44, 18.989], [4.366, 8.774, 18.276], [7.364, 5.732, 18.003], [-0.019, 2.38, 22.384], [5.025, 5.807, 24.617], [0.431, 6.733, 20.684], [5.378, 2.35, 22.614], [3.717, 2.759, 21.166], [3.338, 9.398, 24.576], [5.552, 9.993, 20.964], [10.061, 5.844, 22.685], [7.364, 7.585, 23.402], [5.533, 5.292, 19.091], [7.067, 1.483, 16.424], [1.157, 0.586, 18.733], [6.41, 4.808, 25.591], [3.694, 5.447, 21.045], [0.13, 7.508, 23.872], [5.258, 9.85, 24.557], [5.692, 6.377, 20.878], [6.35, 8.338, 21.773], [7.171, 2.674, 23.658], [8.958, 4.689, 20.906], [7.291, 6.936, 19.694], [5.965, 6.092, 22.851], [1.749, 2.47, 23.492], [2.453, 8.105, 18.597], [2.502, 0.542, 23.32], [5.823, 7.878, 24.728], [9.294, 1.928, 20.797], [6.203, 0.89, 18.152], [4.134, 0.185, 19.152], [6.143, 0.263, 22.94], [4.383, 4.094, 23.594], [9.676, 9.525, 20.942], [3.271, 6.538, 25.12], [2.651, 4.082, 22.533], [3.752, 0.149, 21.714], [7.735, 3.172, 20.32], [8.306, 9.264, 24.019], [9.65, 0.799, 23.463], [4.512, 7.849, 20.076], [8.662, 2.394, 25.697], [0.388, 6.038, 16.304], [1.598, 5.633, 23.085], [4.218, 1.284, 24.144], [9.858, 0.323, 19.47], [3.614, 4.405, 17.196], [7.94, 0.923, 24.578], [5.258, 2.752, 18.096], [9.947, 9.261, 22.928], [8.064, 4.05, 24.793], [9.585, 7.741, 14.269], [1.232, 0.856, 21.523], [4.573, 7.331, 16.963], [2.221, 7.666, 23.875], [1.216, 9.597, 23.624], [8.874, 2.423, 16.919], [2.647, 1.16, 20.098], [0.124, 4.66, 19.361], [6.212, 3.87, 21.347], [1.584, 2.044, 16.875], [3.787, 0.507, 11.983], [9.414, 6.327, 18.472], [6.312, 1.367, 20.534], [6.206, 8.343, 11.653], [9.481, 9.068, 18.459], [8.037, 3.882, 18.423], [3.596, 1.977, 13.758], [0.066, 3.203, 17.748], [10.224, 0.762, 13.814], [2.596, 2.649, 18.79], [7.952, 6.674, 16.348], [0.814, 5.45, 13.599], [9.182, 2.238, 12.691], [1.953, 8.643, 13.194], [8.235, 1.226, 18.608], [7.904, 8.697, 13.313], [8.258, 0.158, 14.089], [5.024, 10.17, 16.715], [5.354, 0.534, 14.145], [2.428, 6.39, 16.904], [7.078, 2.027, 14.293], [4.103, 8.721, 12.198], [5.439, 6.494, 15.195], [0.329, 7.38, 12.348], [4.766, 2.764, 15.383], [9.903, 7.907, 16.57], [9.296, 5.49, 14.796]]}, "notes_on_the_results": {"known_limit": "Where our DFT code holds a lanthanide's 4f shell in the core, it uses pslibrary's PAW files with an added f projector. That projector was set by agreement with VASP, so a repeat in VASP isn't wholly independent. "}, "run_times": ["melt and quench of 2 cells with the learned potential PET-MAD, 64 runs (174 atoms): 2,765 to 5,926 s each on 4 vCPUs (AMD EPYC, Intel Xeon).", "r²SCAN relaxation in our DFT code, 128 runs (174 atoms): 174 to 1,104 s each on 16 vCPUs (AMD EPYC, Intel Xeon).", "HSE06 single point in our DFT code, 4 runs (174 atoms): 585 to 1,023 s each on 16 vCPUs (AMD EPYC, Intel Xeon)."]}